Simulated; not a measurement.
{"material": "CuTe on ZnO(10-10)", "family": "contacts to zinc oxide and gallium oxide", "design": {"semiconductor": "ZnO", "face": "(10-10)", "contact": "CuTe"}, "name": "CuTe on ZnO(10-10)", "semiconductor": "ZnO", "semiconductor_face": "(10-10)", "contact": "CuTe", "contact_structure": "relaxed from COD 1526237", "contact_space_group": "Pmmn", "spin": "none, so any magnetic order is left out", "terminating_element": null, "segregated_element": null, "method": "Periodic cells of alternating semiconductor and contact, each with two interfaces and its own orientation of the contact, which takes the strain. The learned potential PET-MAD chose each cell's endings and arrangement. Our DFT code then relaxed all but the semiconductor's middle in r²SCAN (PAW, 480 eV). A barrier joins r²SCAN's Fermi level to the bulk's HSE06 band edges through the electrostatic potential in that middle, with spin–orbit coupling in the valence edge. It and the interface energy are means of the cell's two interfaces. The interface energy is against the bulk semiconductor and the strained contact, whose strain energy is the learned potential's, at the chemical potentials given, which are in the middle of any range that is left free, and against the pure element for any added atoms. That with no reservoir has each cell at the potentials that favour it least, of those that the two crystals allow. A relaxation has settled once its forces are under 0.12 eV/Å and the next step promises under 0.03 eV, or once they are under 0.35 eV/Å and two steps have gained under 0.03 eV.", "check_against_measurements": {"summary": "This method failed its comparison with measurements on such contacts. Against published electron barriers of 28 contacts on ZnO and β-Ga₂O₃, it was 0.57 eV off (root mean square), and 0.28 eV too low on average. The difference between two contacts was 0.75 eV off, which is worse than the 0.25 eV of predicting none, as it makes barriers vary with the metal far more than measured ones do. Compounds and interface energies are unchecked. That comparison came before the search was made to favour stoichiometric faces, and a rerun of most of its cases was still worse than predicting none. The calculated gaps of ZnO and β-Ga₂O₃ are only 2.50 and 4.19 eV, against a measured 3.35 (as quoted in Allen's thesis, University of Canterbury, 2008) and 4.88 (as quoted by Mock et al., Physical Review B 96, 245205, 2017), so hole barriers are probably too low. So these values are this method's, and aren't known to be a real contact's.", "properties": {}}, "notes": ["with one cell, the barrier is that of the arrangement found, and another search could give a different one", "every interface is clean and at 0 K; the search lets the outer 3 to 4 Å of each crystal mix, which for a reactive metal can take up most or all of the contact, as that may be only 11 Å thick", "the search is short and can miss the lowest arrangement, and the barriers have no image lowering or band bending", "the k-mesh is shifted to leave out the zone's centre, so states at a band's very edge aren't sampled; a negative barrier means that the Fermi level lies in the band, and its size is rough", "VASP supplied the band edges' small steps from the k-mesh to the true extrema, and the spin–orbit shift", "in choosing the cells, any more or less O than a stoichiometric face has was priced at whichever end of the semiconductor's range of chemical potentials favours it least"], "caution": "Some of these results are doubtful; see the notes after them.", "electron_barrier_eV": 0.46, "hole_barrier_eV": 2.03, "hse06_band_gap_eV": 2.5, "interface_energy_J_per_m2": 1.21, "interface_energy_with_no_reservoir_J_per_m2": 1.21, "values_are": "means over the cells", "cells_without_a_result": 0, "barrier_standard_error_eV": 0.27, "barrier_standard_error_is": "from the 0.27 eV by which such a contact's cells usually scatter", "chemical_potentials_against_the_elements_eV": {"Zn": -1.64, "O": -1.64, "Cu": -0.08, "Te": -0.08}, "cells": [{"contact_face": "(001)", "contact_strains_percent": [3.0, 1.2], "area_angstrom2": 67.7, "formula": "Cu21O64Te21Zn64", "electron_barrier_eV": 0.46, "hole_barrier_eV": 2.03, "interface_energy_J_per_m2": 1.21, "rough_electron_barriers_at_the_semiconductors_upper_and_lower_faces_from_the_field_in_its_middle_eV": [0.54, 0.39], "k_mesh": [6, 2, 1], "largest_force_eV_per_angstrom": 0.053, "relaxation_settled": true, "thickest_mixed_layer_angstrom": 0.0, "contact_atoms": 42, "contact_atoms_over_3.6_angstrom_from_the_semiconductors": 29, "structure_from_the_learned_potential": {"lattice_angstrom": [[0.0, 5.226, 0.0], [-12.955, 0.0, 0.0], [6.04, -1.324, 37.043]], "species": ["Cu", "Cu", "Cu", "Te", "Te", "Te", "Te", "Te", "Cu", "Cu", "Cu", "O", "Zn", "Zn", "O", "Zn", "O", "Zn", "O", "O", "Zn", "Zn", "O", "Zn", "O", "Zn", "O", "Zn", "Zn", "O", "O", "O", "Zn", "O", "Zn", "O", "O", "O", "Zn", "O", "Zn", "Zn", "Zn", "Zn", "O", "Zn", "O", "Zn", "O", "Zn", "O", "Zn", "O", "Zn", "O", "Zn", "O", "Zn", "O", "Zn", "O", "Zn", "O", "Zn", "O", "Zn", "O", "Zn", "O", "Zn", "O", "Zn", "O", "Zn", "O", "Zn", "O", "Zn", "O", "Zn", "O", "Zn", "O", "Zn", "O", "Zn", "O", "Zn", "O", "Zn", "O", "Zn", "O", "Zn", "O", "Zn", "O", "Zn", "O", "Zn", "O", "Zn", "O", "Zn", "O", "Zn", "O", "Zn", "Zn", "Zn", "Zn", "O", "O", "O", "O", "Zn", "O", "O", "O", "Zn", "Zn", "Zn", "O", "Zn", "Zn", "O", "O", "O", "Zn", "Zn", "O", "O", "O", "Zn", "Zn", "Zn", "O", "Zn", "O", "Cu", "Cu", "Cu", "Te", "Te", "Te", "Te", "Te", "Te", "Cu", "Cu", "Te", "Te", "Te", "Te", "Te", "Cu", "Cu", "Cu", "Cu", "Cu", "Cu", "Cu", "Cu", "Cu", "Cu", "Te", "Te", "Te", "Te", "Te"], "cartesian_positions_angstrom": [[-9.999, 0.867, -14.899], [-4.994, 1.518, -14.303], [-2.441, 1.775, -14.658], [-8.9, 2.732, -13.57], [-13.146, 2.96, -13.601], [-3.216, 0.254, -12.684], [-11.665, 0.279, -13.028], [-6.997, 0.908, -12.683], [-2.023, 2.364, -11.959], [-10.899, 2.823, -12.097], [-4.856, 2.058, -11.8], [-8.087, 3.296, -10.171], [-11.322, 5.189, -10.281], [-1.672, -0.059, -10.196], [-4.854, 3.224, -10.253], [-8.032, 5.179, -10.199], [-1.68, 3.225, -10.241], [-4.836, 5.154, -10.158], [-11.339, 3.226, -10.246], [-0.018, 0.598, -9.419], [-12.969, 2.591, -9.393], [-6.518, 2.61, -9.334], [-9.714, 0.63, -9.421], [-9.671, 2.623, -9.37], [-3.241, 0.608, -9.24], [-3.271, 2.587, -9.262], [-6.418, 0.628, -9.281], [-12.947, 5.208, -7.492], [-9.715, 5.22, -7.507], [-6.462, 3.235, -7.443], [-0.009, 3.228, -7.519], [-9.73, 3.243, -7.482], [-3.235, 5.2, -7.366], [-3.238, 3.227, -7.42], [-6.477, 5.205, -7.411], [-11.336, 0.629, -6.577], [-1.587, 0.625, -6.536], [-4.858, 0.624, -6.506], [-11.342, 2.616, -6.555], [-8.116, 0.635, -6.554], [-8.109, 2.62, -6.545], [-4.87, 2.598, -6.506], [-1.594, 2.605, -6.526], [-4.861, -0.003, -4.636], [-4.855, 3.251, -4.654], [-1.615, 0.002, -4.653], [-1.619, 3.247, -4.67], [-11.334, 0.01, -4.684], [-11.339, 3.248, -4.686], [-8.1, 0.007, -4.671], [-8.097, 3.249, -4.674], [-6.478, 2.62, -3.74], [-6.478, 0.64, -3.74], [-3.239, 2.62, -3.74], [-3.239, 0.64, -3.74], [0.0, 2.62, -3.74], [0.0, 0.64, -3.74], [-9.716, 2.62, -3.74], [-9.716, 0.64, -3.74], [-3.239, 0.008, -1.87], [-3.239, 3.253, -1.87], [0.0, 0.008, -1.87], [0.0, 3.253, -1.87], [-9.716, 0.008, -1.87], [-9.716, 3.253, -1.87], [-6.478, 0.008, -1.87], [-6.478, 3.253, -1.87], [-4.858, 2.62, -0.935], [-4.858, 0.64, -0.935], [-1.619, 2.62, -0.935], [-1.619, 0.64, -0.935], [-11.336, 2.62, -0.935], [-11.336, 0.64, -0.935], [-8.097, 2.62, -0.935], [-8.097, 0.64, -0.935], [-1.619, 0.008, 0.935], [-1.619, 3.253, 0.935], [-11.336, 0.008, 0.935], [-11.336, 3.253, 0.935], [-8.097, 0.008, 0.935], [-8.097, 3.253, 0.935], [-4.858, 0.008, 0.935], [-4.858, 3.253, 0.935], [-3.239, 2.62, 1.87], [-3.239, 0.64, 1.87], [0.0, 2.62, 1.87], [0.0, 0.64, 1.87], [-9.716, 2.62, 1.87], [-9.716, 0.64, 1.87], [-6.478, 2.62, 1.87], [-6.478, 0.64, 1.87], [0.0, 0.008, 3.74], [0.0, 3.253, 3.74], [-9.716, 0.008, 3.74], [-9.716, 3.253, 3.74], [-6.478, 0.008, 3.74], [-6.478, 3.253, 3.74], [-3.239, 0.008, 3.74], [-3.239, 3.253, 3.74], [-1.623, 2.615, 4.642], [-1.62, 0.641, 4.65], [-11.331, 2.619, 4.667], [-11.339, 0.638, 4.669], [-8.092, 2.624, 4.682], [-8.096, 0.64, 4.669], [-4.862, 2.624, 4.68], [-4.857, 0.641, 4.67], [-1.631, 5.227, 6.501], [-8.077, 5.239, 6.54], [-4.872, 5.232, 6.536], [-11.334, 5.229, 6.534], [-1.637, 3.253, 6.506], [-11.315, 3.244, 6.55], [-4.867, 3.249, 6.56], [-8.064, 3.252, 6.563], [-3.238, 2.618, 7.454], [-9.717, 0.634, 7.44], [-3.231, 0.642, 7.44], [-6.466, 0.632, 7.483], [-12.972, 2.61, 7.387], [-9.681, 2.609, 7.465], [-6.463, 2.61, 7.537], [-12.976, 0.639, 7.434], [-3.24, 5.237, 9.288], [-9.646, 5.239, 9.325], [-3.193, 3.254, 9.328], [-9.66, 3.25, 9.372], [-0.056, 3.264, 9.258], [-6.518, 5.226, 9.381], [-13.021, 5.244, 9.299], [-6.446, 3.233, 9.439], [-4.845, 0.675, 10.177], [-8.101, 0.624, 10.225], [-1.609, 2.607, 10.305], [-8.065, 2.524, 10.342], [-4.806, 2.629, 10.318], [-11.365, 0.693, 10.095], [-11.342, 2.625, 10.032], [-1.643, 0.649, 10.307], [-4.758, 5.15, 11.944], [-2.009, 4.948, 11.97], [-11.11, 5.262, 11.877], [-8.042, 2.835, 13.079], [-12.574, 3.286, 12.496], [-3.65, 3.085, 12.76], [-9.85, 0.78, 13.825], [-0.954, -0.084, 14.275], [-6.25, 0.745, 13.801], [-12.14, 1.682, 14.432], [-4.55, 2.163, 15.076], [-10.515, -0.54, 17.175], [-8.3, 1.557, 17.151], [-2.889, 0.684, 16.551], [0.065, 2.659, 16.828], [-5.802, -1.484, 16.752], [-11.822, 1.163, 18.702], [-9.442, 3.064, 18.934], [-4.194, 2.251, 18.218], [-1.625, -1.05, 18.168], [-6.902, 0.027, 18.684], [-12.0, -1.488, 19.101], [-9.438, 0.482, 19.448], [-4.191, -0.431, 18.548], [-1.527, 1.591, 18.632], [-6.76, 2.649, 18.94], [-0.502, 0.047, 20.5], [-10.874, 2.085, 21.05], [-5.242, 1.108, 20.369], [-2.864, 3.267, 20.31], [-7.917, -1.129, 20.816]]}, "structure_relaxed_in_r2scan": {"lattice_angstrom": [[0.0, 5.226, 0.0], [-12.955, 0.0, 0.0], [6.014, -1.414, 37.105]], "species": ["Cu", "Cu", "Cu", "Te", "Te", "Te", "Te", "Te", "Cu", "Cu", "Cu", "O", "Zn", "Zn", "O", "Zn", "O", "Zn", "O", "O", "Zn", "Zn", "O", "Zn", "O", "Zn", "O", "Zn", "Zn", "O", "O", "O", "Zn", "O", "Zn", "O", "O", "O", "Zn", "O", "Zn", "Zn", "Zn", "Zn", "O", "Zn", "O", "Zn", "O", "Zn", "O", "Zn", "O", "Zn", "O", "Zn", "O", "Zn", "O", "Zn", "O", "Zn", "O", "Zn", "O", "Zn", "O", "Zn", "O", "Zn", "O", "Zn", "O", "Zn", "O", "Zn", "O", "Zn", "O", "Zn", "O", "Zn", "O", "Zn", "O", "Zn", "O", "Zn", "O", "Zn", "O", "Zn", "O", "Zn", "O", "Zn", "O", "Zn", "O", "Zn", "O", "Zn", "O", "Zn", "O", "Zn", "O", "Zn", "Zn", "Zn", "Zn", "O", "O", "O", "O", "Zn", "O", "O", "O", "Zn", "Zn", "Zn", "O", "Zn", "Zn", "O", "O", "O", "Zn", "Zn", "O", "O", "O", "Zn", "Zn", "Zn", "O", "Zn", "O", "Cu", "Cu", "Cu", "Te", "Te", "Te", "Te", "Te", "Te", "Cu", "Cu", "Te", "Te", "Te", "Te", "Te", "Cu", "Cu", "Cu", "Cu", "Cu", "Cu", "Cu", "Cu", "Cu", "Cu", "Te", "Te", "Te", "Te", "Te"], "cartesian_positions_angstrom": [[-10.026, 0.982, -15.019], [-5.031, 1.62, -14.332], [-2.456, 1.817, -14.609], [-8.949, 2.698, -13.484], [-13.219, 3.068, -13.601], [-3.216, 0.28, -12.677], [-11.536, 0.244, -13.071], [-6.963, 0.926, -12.698], [-2.008, 2.377, -11.946], [-11.039, 2.744, -12.114], [-4.817, 2.096, -11.804], [-8.079, 3.327, -10.152], [-11.315, 5.187, -10.287], [-1.678, -0.044, -10.234], [-4.85, 3.246, -10.235], [-8.017, 5.206, -10.208], [-1.686, 3.236, -10.211], [-4.83, 5.18, -10.172], [-11.348, 3.231, -10.234], [-0.019, 0.6, -9.436], [-12.977, 2.594, -9.386], [-6.514, 2.631, -9.333], [-9.706, 0.641, -9.424], [-9.672, 2.636, -9.378], [-3.234, 0.617, -9.238], [-3.274, 2.595, -9.244], [-6.41, 0.648, -9.274], [-12.95, 5.208, -7.51], [-9.713, 5.221, -7.516], [-6.465, 3.242, -7.431], [-0.008, 3.23, -7.507], [-9.731, 3.247, -7.473], [-3.234, 5.205, -7.373], [-3.242, 3.235, -7.4], [-6.474, 5.212, -7.416], [-11.339, 0.627, -6.582], [-1.58, 0.626, -6.536], [-4.857, 0.628, -6.497], [-11.34, 2.614, -6.554], [-8.118, 0.638, -6.552], [-8.111, 2.623, -6.546], [-4.874, 2.6, -6.499], [-1.594, 2.604, -6.524], [-4.861, -0.004, -4.636], [-4.857, 3.251, -4.646], [-1.614, 0.003, -4.658], [-1.617, 3.251, -4.667], [-11.334, 0.01, -4.69], [-11.34, 3.251, -4.684], [-8.1, 0.007, -4.674], [-8.098, 3.252, -4.672], [-6.478, 2.62, -3.74], [-6.478, 0.64, -3.74], [-3.239, 2.62, -3.74], [-3.239, 0.64, -3.74], [0.0, 2.62, -3.74], [0.0, 0.64, -3.74], [-9.716, 2.62, -3.74], [-9.716, 0.64, -3.74], [-3.239, 0.008, -1.87], [-3.239, 3.253, -1.87], [0.0, 0.008, -1.87], [0.0, 3.253, -1.87], [-9.716, 0.008, -1.87], [-9.716, 3.253, -1.87], [-6.478, 0.008, -1.87], [-6.478, 3.253, -1.87], [-4.858, 2.62, -0.935], [-4.858, 0.64, -0.935], [-1.619, 2.62, -0.935], [-1.619, 0.64, -0.935], [-11.336, 2.62, -0.935], [-11.336, 0.64, -0.935], [-8.097, 2.62, -0.935], [-8.097, 0.64, -0.935], [-1.619, 0.008, 0.935], [-1.619, 3.253, 0.935], [-11.336, 0.008, 0.935], [-11.336, 3.253, 0.935], [-8.097, 0.008, 0.935], [-8.097, 3.253, 0.935], [-4.858, 0.008, 0.935], [-4.858, 3.253, 0.935], [-3.239, 2.62, 1.87], [-3.239, 0.64, 1.87], [0.0, 2.62, 1.87], [0.0, 0.64, 1.87], [-9.716, 2.62, 1.87], [-9.716, 0.64, 1.87], [-6.478, 2.62, 1.87], [-6.478, 0.64, 1.87], [0.0, 0.008, 3.74], [0.0, 3.253, 3.74], [-9.716, 0.008, 3.74], [-9.716, 3.253, 3.74], [-6.478, 0.008, 3.74], [-6.478, 3.253, 3.74], [-3.239, 0.008, 3.74], [-3.239, 3.253, 3.74], [-1.623, 2.612, 4.641], [-1.619, 0.641, 4.648], [-11.331, 2.616, 4.662], [-11.338, 0.639, 4.662], [-8.092, 2.621, 4.682], [-8.096, 0.641, 4.667], [-4.861, 2.621, 4.681], [-4.856, 0.64, 4.669], [-1.625, 5.218, 6.498], [-8.067, 5.232, 6.538], [-4.859, 5.225, 6.536], [-11.325, 5.224, 6.528], [-1.632, 3.247, 6.502], [-11.308, 3.242, 6.539], [-4.855, 3.243, 6.559], [-8.056, 3.247, 6.56], [-3.228, 2.607, 7.459], [-9.708, 0.631, 7.426], [-3.221, 0.632, 7.443], [-6.456, 0.627, 7.472], [-12.965, 2.602, 7.38], [-9.677, 2.602, 7.458], [-6.456, 2.601, 7.532], [-12.968, 0.63, 7.424], [-3.218, 5.22, 9.296], [-9.632, 5.235, 9.314], [-3.17, 3.239, 9.336], [-9.664, 3.245, 9.356], [-0.038, 3.253, 9.244], [-6.496, 5.22, 9.376], [-13.002, 5.23, 9.288], [-6.425, 3.229, 9.429], [-4.821, 0.66, 10.171], [-8.083, 0.635, 10.193], [-1.584, 2.591, 10.302], [-8.06, 2.531, 10.32], [-4.79, 2.61, 10.302], [-11.344, 0.68, 10.08], [-11.334, 2.612, 10.044], [-1.624, 0.634, 10.298], [-4.831, 5.281, 12.006], [-1.877, 4.927, 11.992], [-11.141, 5.255, 11.869], [-8.114, 2.93, 13.025], [-12.606, 3.296, 12.477], [-3.698, 3.184, 12.763], [-9.944, 0.896, 13.816], [-0.952, -0.048, 14.339], [-6.346, 0.84, 13.801], [-12.214, 1.768, 14.509], [-4.593, 2.236, 15.007], [-10.515, -0.537, 17.165], [-8.277, 1.539, 17.187], [-3.008, 0.746, 16.513], [0.055, 2.733, 16.935], [-5.814, -1.508, 16.848], [-11.81, 1.222, 18.727], [-9.424, 3.026, 18.953], [-4.126, 2.317, 18.299], [-1.91, -1.156, 18.003], [-6.911, 0.01, 18.737], [-11.784, -1.402, 19.234], [-9.53, 0.406, 19.504], [-4.208, -0.368, 18.622], [-1.586, 1.48, 18.587], [-6.82, 2.639, 19.014], [-0.5, 0.026, 20.491], [-10.862, 2.049, 21.111], [-5.278, 1.153, 20.416], [-2.782, 3.282, 20.357], [-7.936, -1.127, 20.857]]}}], "notes_on_the_results": {"notes": ["the learned potential has this contact's own cell up to 4% from r²SCAN's, so its choice of cells, and the strain energy that the interface energy rests on, are less sure"]}, "run_times": ["structure search with the learned potential PET-MAD (170 atoms): 645 s on 16 vCPUs (AMD EPYC).", "r²SCAN relaxation in our DFT code (170 atoms): 915 s on 16 vCPUs (Intel Xeon).", "r²SCAN single point in our DFT code (170 atoms): 981 s on 16 vCPUs (AMD EPYC)."]}